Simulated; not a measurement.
{"formula": "Ba4CaCu3O9", "space_group": "Pm-3n", "property": "optical response and colour of a metal", "method": {"name": "r²SCAN", "program": "dft", "known_error": "In our tests on 21 metals, its reflectance near 633 nm missed the measured one by 4 percentage points in the median, but by 19 to 28 in copper, TiN and AuAl₂, and in an earlier test by 38 in VN."}, "notes": ["The spectrum is that of independent particles, without local fields or spin–orbit coupling. The free electrons' damping isn't calculated, but taken as 0.1 eV. The transitions between bands are smeared by 0.1 eV, and their lifetimes, which would smooth peaks and dips, are left out.", "A reflectance is a flat surface's at normal incidence, and the colour is that of its mirror reflection in daylight. They and ε are means over polarisations. The film is free-standing and has that mean ε, and the sunlight is AM1.5G. The sphere is far smaller than the wavelength, and a value for a range is a mean over photon energy. The dip is the lowest clear local minimum from 390 to 750 nm, and its place is only rough.", "Correlation, which makes the electrons of a narrow d band heavier, is left out, so the real plasma energies are probably lower.", "The lowest plasmon is taken as the first energy at which ε₁ rises through zero with an ε₂ under 2, or under 5 if that zero is sharp. The strongest peak of energy loss can lie far higher."], "caution": "The crystal's structure or ground state is in some doubt; see the notes after the results.", "structure": {"cell": {"a": 8.058}, "sites": [["Ba", "8e", 0.25, 0.25, 0.25], ["Ca", "2a", 0, 0, 0], ["Cu", "6b", 0, 0.5, 0.5], ["O", "6c", 0.25, 0, 0.5], ["O", "12f", 0.2785, 0, 0]], "relaxed_in": "r²SCAN", "starting_structure": "a guess, made by putting other elements into another crystal's structure, and relaxing or resizing it with learned potentials"}, "values": {"unscreened_plasma_energy_of_free_electrons_eV": 2.36, "lowest_plasmon_eV": 1.4, "interband_onset_eV": null, "width_of_clear_window_above_plasmon_eV": 0.0, "reflectance_percent": {"450 nm": 11, "550 nm": 9, "633 nm": 7, "650 nm": 6}, "permittivity_at_633_nm": {"ε1": 2.2, "ε2": 1.1}, "dip_in_reflectance": {"wavelength_nm": 670, "reflectance_percent": 6}, "interband_ε2": {"0.5 eV": 9.4, "0.75 eV": 3.9, "1 eV": 2.2, "1.25 eV": 2.1, "1.5 eV": 1.5, "2 eV": 1.0, "3 eV": 1.7, "5 eV": 2.1}, "colour_CIELAB": {"L*": 36, "a*": -5, "b*": -7, "C*": 9}, "sunlight_absorbed_by_an_opaque_piece_percent": 76, "daylight_through_a_10_nm_film_percent": 86, "absorption_of_a_small_sphere_in_water_um2_per_um3": {"400 to 700 nm": 8.1, "700 to 1350 nm": 21}, "mean_interband_ε2_from_800_to_2500_nm": 3.2}, "ground_state": {"method": "r²SCAN", "program": "dft", "energy_above_hull_meV_per_atom": 15, "magnetic_order": "none"}, "notes_on_the_results": {"notes": ["With the transitions between bands, the lowest plasmon lies at 1.40 eV, where the mean ε₁ rises through zero and ε₂, with the free electrons' part, is 1.9.", "Up to 8 eV, the mean ε₂ of the transitions between bands has local peaks of 1.8 at 3.1 eV, 2.8 at 4.4 eV and 2.5 at 6.0 eV. It is already over 1 at 0.3 eV, the lowest energy that is looked at, so no onset is given. It is over 1 at the plasmon, so no clear window, in which it would stay under 1, opens there.", "Between 0.5 and 5 eV, a small sphere of it in water absorbs with its most prominent peak at 1.02 eV, where its cross-section for each volume is 39 μm² per μm³ and ε is −3.1 + 2.7i. The sphere's plasmon needs ε₁ near −3.5 and a small ε₂.", "The remaining notes are on the crystal's structure and ground state.", "By the formula's charges, there are holes on its Cu or its anions, which r²SCAN may spread too far. So the real crystal may have moments or a gap, as most other salts with such holes do in our calculations."]}, "run_times": {"this_property": ["r²SCAN single point with independent-particle optics (34 atoms, 128 k-points, 370 bands, k·p interpolation between the k-points): 74 s on 16 vCPUs (AMD EPYC)."]}}